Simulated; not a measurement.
{"material": "amorphous SiO₂/largely crystalline HfO₂ with an oxide layer of 50% Nb and 50% Sc", "family": "dipole layers between amorphous silica and largely crystalline hafnia", "design": {"dopant": "Sc", "codopant": "Nb", "share": 50}, "added_cations_1e14_per_cm2": {"Nb": 3.63, "Sc": 3.63}, "method": "Learned potentials made this structure. NEP89 quenched the two films, and PET-MAD relaxed them, and then, with every mass set to 25 u, melted the middle of the stack at 5000 K, held it at 3200 K for 4.5 ps, cooled it to 1400 K in 9 ps and then to 100 K, and relaxed it. r²SCAN at 500 eV (PAW, Γ point, dipole correction) then relaxed it for up to 12 steps, towards 0.12 eV/Å. Atoms tagged 0 stayed where the potentials put them, and those tagged 2 moved as one body. The undoped stacks' and crystalline oxides' values were calculated beforehand in the DFT code, with the same PAW files. A threshold shift is the vacuum step of a blank, which is the same stack with a layer of HfO₂, less this stack's.", "check_against_measurements": "This method missed its check: for six elements, differences between mean shifts were 0.32 V off, where 0.25 was allowed and predicting no change gives 0.44. That supports a large change's direction, and not its size. The other quantities are unchecked. No measured shift was compared for Nb. Measured with Sc alone, in other stacks: −0.05 V for a whole film of its oxide, with fixed charge taken out (Adachi et al., ECS Transactions 11(4), 157, 2007).", "limits": "There is no silicon channel, gate metal or fixed charge, and the layer was put at the interface by hand. The potentials have no explicit long-range electrostatics. PET-MAD's energies favour large dipoles more than r²SCAN's do, so it probably exaggerates differences between layers. The slab's free faces can set its gap. The melt's height is fixed by an assumed volume for each oxide, which the added thickness mostly repeats.", "note": "This is one small glass. Its step scatters from glass to glass by 0.6 to 1.2 V, depending on the layer, so only the mean of many is a prediction. A state's shares are as the DFT code divides it among the atoms, and another division would give other shares.", "zero_of_the_shifts": "The blank only adds HfO₂ to HfO₂, which should shift nothing, yet its vacuum step lies 0.26 ± 0.05 V from that of the stack with no layer, for an unknown cause. So the zero of these shifts is unsure by about that much, and those from the blank were mostly more negative than the measured ones. This layer's mean shift is negative from the blank and positive from the stack with no layer, so the calculation doesn't show which way it moves a threshold.", "threshold_shift_of_all_cells_V": {"mean": -0.1, "standard_error": 0.065, "cells": 128, "mean_from_the_stack_with_no_layer": 0.164}, "r2SCAN": {"vacuum_step_hafnia_less_silica_eV": -1.92, "slab_gap_eV": 3.646, "highest_filled_state_shares": {"O": 0.95, "Si": 0.02, "Hf": 0.0, "Nb": 0.0, "Sc": 0.02}, "lowest_empty_state_shares": {"O": 0.32, "Si": 0.0, "Hf": 0.08, "Nb": 0.6, "Sc": 0.0}, "threshold_shift_V": 1.153, "largest_force_left_eV_per_angstrom": 0.086, "dopants": {"Nb": {"effective_coordination_number": 4.83, "oxygen_bond_angstrom": 1.944, "share_of_its_oxygens_on_Si": 0.23, "share_of_its_oxygens_on_Hf": 0.64}, "Sc": {"effective_coordination_number": 4.47, "oxygen_bond_angstrom": 2.046, "share_of_its_oxygens_on_Si": 0.4, "share_of_its_oxygens_on_Hf": 0.33}}, "Si_O_Si_bridges": 42, "oxygens_on_one_Si": 12, "O_O_bonds": 0}, "structure_from_the_learned_potentials": {"cell_angstrom": [10.5, 10.5, 29.0], "elements": "O Si Si O O Si Si O O Si O O O O O O Si Si O O O O O Si O O O O O Si O O Si Si Si O O O O O Si O Si O O Si O Si O O O O O O Si Si Si O Si O Si O O O O O Si Si Si O O O O O Hf O O O O O Hf O Hf O Hf O O O O Hf O O O O O Hf O Hf Hf O Hf O O Hf Hf O O O O Hf O O Hf O O Hf Hf O Hf Hf O Hf Hf O O O Hf O O O O Hf O Hf O O Hf Hf O O O O O O Nb O O Nb O O Sc Nb O O O Sc O O O O O O Nb Sc O Sc O O", "tags": "100010010110110111110011000011111010011100101100100110011100101100100111222212212121221211222221122221211212112212211212111111212112211222111111111111111111111111111111", "positions_angstrom": [[1.335, 2.899, 10.701], [0.858, 0.258, 6.475], [0.683, 7.931, 6.127], [0.767, 7.976, 7.758], [1.834, 6.237, 14.75], [5.648, 7.048, 6.382], [1.409, 3.101, 6.54], [3.336, 7.298, 17.019], [6.904, 7.275, 5.33], [4.887, 0.969, 10.276], [0.58, 8.258, 12.373], [8.52, 2.298, 8.003], [5.557, 1.208, 11.735], [9.987, 2.92, 12.621], [2.857, 6.079, 7.847], [4.538, 9.838, 10.247], [4.932, 3.452, 15.023], [9.276, 4.376, 12.744], [8.422, 7.688, 11.105], [1.82, 9.045, 10.115], [10.346, 3.455, 6.282], [1.143, 9.414, 5.593], [1.551, 1.283, 12.845], [8.451, 9.13, 10.244], [4.306, 6.373, 5.726], [8.108, 4.556, 6.781], [7.948, 8.412, 7.414], [8.141, 2.042, 5.53], [8.458, 10.074, 11.576], [7.357, 2.424, 9.219], [10.231, 5.306, 13.658], [1.838, 6.542, 10.477], [6.392, 5.109, 13.126], [8.178, 8.204, 5.794], [4.499, 8.428, 11.105], [1.36, 10.481, 7.998], [1.685, 6.778, 5.599], [3.545, 1.814, 9.846], [7.024, 9.306, 9.45], [3.173, 8.282, 12.069], [8.206, 0.493, 6.083], [6.148, 6.028, 7.53], [1.179, 4.859, 14.221], [6.993, 0.261, 7.178], [6.342, 2.772, 15.438], [1.761, 7.956, 11.335], [1.627, 2.932, 8.127], [8.802, 3.104, 6.606], [9.829, 9.31, 9.427], [5.395, 8.51, 7.111], [6.852, 3.969, 9.032], [7.983, 2.186, 10.678], [4.301, 7.133, 10.019], [9.749, 0.4, 6.597], [2.838, 5.842, 6.253], [2.478, 3.018, 9.56], [8.018, 6.121, 10.785], [6.643, 5.702, 11.595], [6.639, 9.308, 7.846], [1.596, 1.596, 5.907], [1.115, 2.704, 12.286], [2.412, 4.269, 5.967], [5.681, 8.402, 12.26], [6.008, 1.466, 9.17], [9.667, 7.594, 5.604], [8.064, 9.692, 5.088], [3.1, 6.071, 9.498], [0.899, 9.18, 8.848], [7.376, 5.182, 8.098], [8.127, 6.126, 9.172], [9.881, 10.022, 14.405], [3.263, 4.458, 9.732], [4.623, 6.563, 22.1], [4.293, 8.312, 23.911], [3.144, 10.063, 23.485], [7.102, 4.813, 23.865], [0.875, 2.66, 17.972], [9.546, 8.316, 23.908], [7.144, 10.066, 21.906], [0.585, 1.54, 20.23], [0.48, 1.313, 22.379], [8.846, 1.423, 16.556], [5.737, 4.812, 22.387], [3.144, 1.1, 20.028], [3.147, 3.062, 23.483], [1.849, 4.818, 23.861], [3.389, 4.939, 19.262], [7.15, 6.557, 21.904], [9.176, 5.15, 11.332], [7.34, 9.973, 19.766], [4.62, 3.063, 22.092], [4.619, 10.066, 22.101], [9.872, 6.566, 22.095], [1.848, 1.313, 23.851], [9.545, 4.818, 23.912], [5.056, 4.835, 17.958], [3.17, 8.234, 19.884], [8.4, 6.563, 23.488], [5.735, 1.315, 22.39], [9.543, 1.309, 23.907], [8.399, 3.064, 23.493], [6.359, 4.833, 20.086], [1.895, 3.067, 21.899], [1.932, 2.999, 19.691], [7.929, 3.352, 16.565], [7.15, 3.064, 21.907], [1.922, 8.951, 15.436], [9.871, 3.067, 22.103], [8.499, 8.337, 20.122], [9.94, 8.223, 18.638], [9.865, 10.063, 22.09], [7.104, 8.313, 23.857], [9.844, 1.29, 18.456], [1.895, 10.06, 21.898], [1.899, 6.562, 21.899], [7.237, 2.913, 19.814], [7.077, 6.794, 19.756], [4.289, 1.318, 23.911], [4.993, 8.538, 17.268], [3.147, 6.562, 23.486], [5.996, 8.42, 20.298], [4.652, 1.146, 18.649], [2.126, 6.417, 19.786], [8.691, 3.203, 18.498], [5.923, 2.883, 18.259], [8.269, 7.583, 14.309], [0.486, 4.817, 22.384], [6.882, 5.09, 17.039], [1.852, 8.315, 23.855], [5.92, 1.266, 20.268], [0.724, 8.281, 20.29], [8.398, 10.062, 23.487], [7.101, 1.317, 23.866], [8.284, 6.548, 16.244], [9.074, 4.762, 15.884], [4.292, 4.809, 23.906], [0.484, 8.317, 22.38], [5.733, 8.314, 22.387], [8.536, 6.69, 18.309], [6.064, 10.194, 18.125], [9.979, 7.876, 16.481], [8.439, 1.188, 19.945], [8.801, 9.884, 18.095], [0.934, 4.757, 20.247], [6.252, 8.346, 14.165], [3.358, 2.604, 17.958], [3.563, 9.999, 18.079], [2.18, 2.542, 16.349], [3.688, 2.377, 15.123], [5.542, 6.838, 18.339], [1.275, 10.396, 14.193], [1.654, 7.397, 16.243], [1.2, 3.917, 15.548], [7.245, 10.001, 14.106], [4.806, 8.81, 15.226], [9.242, 8.714, 13.031], [6.945, 8.263, 16.337], [1.048, 6.884, 18.151], [1.864, 3.976, 13.045], [0.808, 10.017, 18.473], [4.383, 4.547, 16.129], [7.771, 4.196, 13.35], [2.234, 9.819, 19.725], [7.407, 1.187, 12.24], [6.138, 6.346, 14.136], [8.51, 9.959, 15.904], [5.178, 4.082, 13.507], [1.396, 1.024, 15.864]]}, "structure_after_r2SCAN": {"cell_angstrom": [10.5, 10.5, 29.0], "elements": "O Si Si O O Si Si O O Si O O O O O O Si Si O O O O O Si O O O O O Si O O Si Si Si O O O O O Si O Si O O Si O Si O O O O O O Si Si Si O Si O Si O O O O O Si Si Si O O O O O Hf O O O O O Hf O Hf O Hf O O O O Hf O O O O O Hf O Hf Hf O Hf O O Hf Hf O O O O Hf O O Hf O O Hf Hf O Hf Hf O Hf Hf O O O Hf O O O O Hf O Hf O O Hf Hf O O O O O O Nb O O Nb O O Sc Nb O O O Sc O O O O O O Nb Sc O Sc O O", "tags": "100010010110110111110011000011111010011100101100100110011100101100100111222212212121221211222221122221211212112212211212111111212112211222111111111111111111111111111111", "positions_angstrom": [[1.308, 2.724, 10.552], [0.858, 0.258, 6.475], [0.683, 7.931, 6.127], [0.767, 7.976, 7.758], [2.551, 6.068, 14.058], [5.648, 7.048, 6.382], [1.409, 3.101, 6.54], [3.864, 6.831, 16.711], [6.904, 7.275, 5.33], [4.928, 0.919, 10.218], [0.803, 8.323, 12.431], [8.52, 2.298, 8.003], [5.551, 1.059, 11.707], [10.143, 2.85, 12.545], [2.857, 6.079, 7.847], [4.585, 9.794, 10.076], [5.464, 3.008, 14.353], [9.633, 4.392, 12.542], [8.674, 7.704, 10.928], [1.837, 8.998, 10.09], [10.346, 3.455, 6.282], [1.143, 9.414, 5.593], [1.478, 0.905, 12.544], [8.503, 9.185, 10.16], [4.306, 6.373, 5.726], [8.108, 4.556, 6.781], [7.948, 8.412, 7.414], [8.141, 2.042, 5.53], [8.531, 10.118, 11.481], [7.39, 2.442, 9.245], [10.793, 5.245, 13.299], [1.932, 6.502, 10.524], [6.678, 5.024, 12.757], [8.178, 8.204, 5.794], [4.613, 8.39, 10.942], [1.36, 10.481, 7.998], [1.685, 6.778, 5.599], [3.601, 1.782, 9.794], [7.044, 9.301, 9.441], [3.336, 8.317, 11.976], [8.206, 0.493, 6.083], [6.148, 6.028, 7.53], [1.732, 4.691, 13.814], [6.993, 0.261, 7.178], [6.926, 2.29, 14.598], [1.901, 7.942, 11.318], [1.627, 2.932, 8.127], [8.802, 3.104, 6.606], [9.85, 9.43, 9.338], [5.395, 8.51, 7.111], [6.852, 3.969, 9.032], [7.961, 2.249, 10.738], [4.362, 7.072, 9.924], [9.749, 0.4, 6.597], [2.838, 5.842, 6.253], [2.512, 2.961, 9.508], [8.343, 6.132, 10.594], [6.944, 5.672, 11.29], [6.639, 9.308, 7.846], [1.596, 1.596, 5.907], [1.183, 2.394, 12.11], [2.412, 4.269, 5.967], [5.866, 8.307, 11.993], [6.068, 1.462, 9.171], [9.667, 7.594, 5.604], [8.064, 9.692, 5.088], [3.134, 6.02, 9.475], [0.899, 9.18, 8.848], [7.376, 5.182, 8.098], [8.334, 6.104, 8.994], [10.073, 9.726, 14.402], [3.27, 4.41, 9.722], [5.343, 6.295, 21.424], [5.013, 8.044, 23.234], [3.865, 9.795, 22.808], [7.822, 4.545, 23.188], [1.532, 2.457, 17.417], [10.266, 8.048, 23.232], [7.865, 9.798, 21.229], [1.328, 1.185, 19.581], [1.201, 1.045, 21.702], [9.274, 1.224, 16.119], [6.458, 4.544, 21.71], [3.865, 0.884, 19.408], [3.868, 2.794, 22.806], [2.57, 4.55, 23.184], [4.04, 4.547, 18.693], [7.871, 6.289, 21.227], [9.499, 5.142, 11.115], [8.053, 9.71, 19.098], [5.341, 2.795, 21.415], [5.339, 9.798, 21.424], [10.592, 6.298, 21.419], [2.568, 1.045, 23.174], [10.265, 4.55, 23.235], [5.636, 4.488, 17.309], [3.847, 8.032, 19.229], [9.121, 6.295, 22.812], [6.456, 1.047, 21.713], [10.263, 1.041, 23.23], [9.119, 2.796, 22.817], [7.026, 4.52, 19.458], [2.615, 2.799, 21.222], [2.648, 2.793, 19.067], [8.436, 3.095, 15.988], [7.871, 2.796, 21.23], [2.426, 8.694, 15.166], [10.591, 2.799, 21.426], [9.173, 8.042, 19.5], [10.575, 7.888, 18.01], [10.585, 9.795, 21.414], [7.824, 8.045, 23.18], [10.572, 1.036, 17.796], [2.615, 9.792, 21.221], [2.62, 6.294, 21.222], [7.941, 2.647, 19.156], [7.72, 6.486, 19.109], [5.01, 1.05, 23.234], [5.497, 8.166, 16.965], [3.867, 6.294, 22.81], [6.653, 8.197, 19.534], [5.327, 0.903, 17.993], [2.87, 6.18, 19.078], [9.342, 3.057, 17.885], [6.642, 2.605, 17.535], [8.436, 7.236, 13.784], [1.206, 4.549, 21.707], [7.394, 4.845, 16.305], [2.572, 8.047, 23.179], [6.628, 0.991, 19.585], [1.407, 8.039, 19.62], [9.119, 9.794, 22.81], [7.822, 1.049, 23.189], [8.885, 6.219, 15.608], [9.691, 4.407, 15.396], [5.012, 4.541, 23.229], [1.205, 8.049, 21.704], [6.454, 8.046, 21.71], [9.112, 6.407, 17.671], [6.79, 10.023, 17.38], [10.68, 7.275, 15.823], [9.159, 0.93, 19.256], [9.46, 9.555, 17.474], [1.636, 4.516, 19.608], [6.46, 8.062, 13.857], [4.022, 2.338, 17.293], [4.21, 9.78, 17.51], [2.777, 2.358, 15.735], [4.209, 1.962, 14.466], [6.093, 6.41, 17.864], [1.446, 9.974, 13.89], [2.227, 7.025, 15.694], [1.912, 3.989, 15.289], [7.48, 9.755, 13.821], [5.114, 8.548, 15.001], [9.331, 8.732, 12.863], [7.352, 7.894, 15.925], [1.596, 6.504, 17.601], [2.192, 3.506, 12.82], [1.454, 9.768, 17.816], [4.976, 4.082, 15.494], [8.153, 4.451, 13.231], [2.86, 9.632, 19.086], [7.378, 1.158, 12.272], [6.104, 6.156, 13.747], [8.482, 9.922, 15.657], [5.655, 3.767, 12.9], [1.798, 0.923, 15.348]]}, "run_times": ["melt and quench of 2 cells with the learned potential PET-MAD, 64 runs (168 atoms): 2,104 to 5,550 s each on 4 vCPUs (AMD EPYC, Intel Xeon).", "r²SCAN relaxation, 128 runs (168 atoms): 101 to 1,248 s each on 16 vCPUs (AMD EPYC, Intel Xeon).", "HSE06 single point, 4 runs (168 atoms): 422 to 907 s each on 16 vCPUs (AMD EPYC, Intel Xeon)."]}